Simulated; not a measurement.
{"formula": "V6PtAu", "space_group": "Pm-3", "property": "electric field gradients and quadrupole couplings", "method": {"name": "r²SCAN", "program": "dft", "known_error": "In our tests on 74 crystals, none a known magnet or with a U, 83 quadrupole couplings lay typically 10% from the measured ones, but small ones can be far off, and in four salts with nearly degenerate d orbitals Fe's Mössbauer splittings were mostly 1.6 to 3 times too large."}, "notes": ["The gradients are for atoms at rest. Vzz is the tensor's principal value of largest size. A coupling is the size of eQVzz/h, for the isotope's tabulated quadrupole moment Q (Stone, IAEA, INDC(NDS)-0833, 2021).", "Spin–orbit coupling is left out, which can move the gradients at and beside Pt and Au. In our tests it moved some heavy elements' by next to nothing, and Bi's in Bi₂Se₃ by over half.", "The gradients are those of the magnetic state, whose order, uneven filling of the orbitals or slight distortion can give a site a gradient or an asymmetry that the structure's symmetry forbids. Where it makes a site's atoms differ, the largest is given. An NQR line leaves out the hyperfine field of that order, which would split it.", "The remaining notes are on the crystal's structure and ground state.", "r²SCAN can give a metal moments that are too large, or that the real one lacks, and can choose the wrong order."], "structure": {"cell": {"a": 4.837}, "sites": [["V", "6f", 0.246, 0, 0.5], ["Pt", "1a", 0, 0, 0], ["Au", "1b", 0.5, 0.5, 0.5]], "relaxed_in": "r²SCAN", "starting_structure": "a calculated one from the Open Quantum Materials Database"}, "values": {"sites": {"V": {"Vzz_1e21_V_per_m2": 0.89, "asymmetry": 0.79, "Vzz_axis": "at 81° to its shortest bond (to V)", "isotope": "51V", "quadrupole_coupling_size_MHz": 1.11, "highest_NQR_line_MHz": 0.223}, "Pt": {"Vzz_1e21_V_per_m2": null}, "Au": {"Vzz_1e21_V_per_m2": null}}}, "ground_state": {"method": "r²SCAN", "program": "dft", "energy_above_hull_meV_per_atom": 22, "magnetic_order": "antiferromagnetic"}, "notes_on_the_results": {"notes": ["In 10²¹ V/m², Vzz comes out as −1.19 (asymmetry 0.00) at Pt and +0.05 (asymmetry 0.00) at Au. That isn't given as a value, since this run lacks the harder PAW data that we use for that element.", "By Löwdin's projections, V's d orbitals hold 3.99 electrons, and dxy + dx²−y² − (dxz + dyz)/2 − dz² is +0.18, with z along the axis of Vzz. These counts move charge from anions to cations, so they compare only between sites with like neighbours, and to about 0.03 electron. A positive imbalance makes Vzz more positive, but uneven p orbitals, which aren't counted, often outweigh it."]}, "run_times": {"this_property": ["r²SCAN single point with electric field gradients, 2 runs (8 atoms, spin-polarised): 1.8 min (2,000 k-points) and 3.4 min (3,456 k-points) on 16 vCPUs (AMD EPYC).", "r²SCAN single point (8 atoms, 864 k-points, spin-polarised): 65 s on 16 vCPUs (AMD EPYC).", "Together these used 1.7 vCPU-hours."]}}